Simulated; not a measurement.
{"formula": "Cu2HgSiSe4", "space_group": "Pmn2_1", "property": "electronic permittivity and Born charges", "method": {"name": "HSE06 perturbation theory, with the ions held, on the structure from r²SCAN", "program": "dft", "known_error": "In our tests of HSE06 on 19 crystals without moments, the electronic permittivity was typically 2% from the measured one, and at worst 35% too low."}, "notes": ["The structure's stability wasn't tested in HSE06.", "The remaining notes are on the crystal's structure and ground state.", "The ground state's two gaps alone don't show whether spin–orbit coupling has inverted the bands.", "r²SCAN puts Cu's and Ag's filled d levels too high, so such a compound's gap is typically 0.6 to 1.1 eV too narrow, and can close."], "caution": "Some of these results are doubtful; see the notes after them.", "values": {"electronic_permittivity": null, "refractive_index": null, "principal_refractive_indices": null, "birefringence": null, "reflectance_below_the_gap": null, "electronic_polarisability_Å3_per_formula_unit": null, "electronic_permittivity_tensor": null, "born_charges_e": null}, "structure": {"cell": {"a": 8.034, "b": 6.809, "c": 6.589}, "sites": [["Cu", "4b", 0.2519, 0.1736, 0], ["Hg", "2a", 0, 0.6493, 0.0021], ["Si", "2a", 0, 0.3213, 0.4941], ["Se", "2a", 0, 0.2885, 0.8426], ["Se", "2a", 0, 0.6492, 0.4067], ["Se", "4b", 0.2267, 0.1575, 0.3642]], "relaxed_in": "r²SCAN", "starting_structure": "a calculated one from the Materials Project"}, "ground_state": {"method": "r²SCAN", "program": "dft", "energy_above_hull_meV_per_atom": 0, "magnetic_order": "none"}, "notes_on_the_results": {"notes": ["The numbers that follow are only as calculated, and are too unsure to count as results. The response to a field didn't converge with the k-points of our usual mesh, and no finer one was run.", "Electronic permittivity ε∞, with the ions held: 7.73 along a, 7.44 along b and 7.97 along c, with a mean of 7.71. Well below the gap and above the vibrations, the mean gives a refractive index of 2.778, and the birefringence is 0.096.", "Born charges in e, as means over directions: Cu +0.93, Hg +2.72 (principal values +2.27, +2.82 and +3.05), Si +2.56 (principal values +2.13, +2.75 and +2.79), Se1 −1.77 (principal values −2.70, −1.62 and −1.00), Se2 −1.73 (principal values −2.56, −1.60 and −1.03), Se3 −1.81 (principal values −2.78, −1.50 and −1.16).", "Where the gap without exact exchange is narrow or closed, as it is here, HSE06's electronic permittivity can be far off.", "Spin–orbit coupling may invert the bands, and these values, which leave it out, could then be far off."]}, "run_times": {"this_property": ["HSE06 single point (16 atoms, 24 k-points): 2.9 min on 16 vCPUs (Intel Xeon).", "HSE06 DFPT permittivity and Born charges with their ground state (16 atoms, 24 k-points): 20 min on 16 vCPUs (AMD EPYC).", "Together these used 6.0 vCPU-hours."]}}